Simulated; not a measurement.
{"formula": "Ba2Pd2Sn", "space_group": "Immm", "property": "Bader charges", "method": {"name": "r²SCAN, with Bader's analysis of the density", "program": "our DFT code", "known_error": "In our tests on over 100 crystals, our DFT code's and VASP's mean charges of an element differed by 0.01 e in the median, and by about 0.3 e at most, in perchlorates, where our DFT code's match a calculation with all the electrons."}, "notes": ["A Bader charge is not an oxidation state: in a salt it's usually smaller, and in an alloy it also counts how the atoms share the space.", "Our own script averages the atoms' charges, and gives any maximum of the density on a bond between two like atoms of a non-metal or metalloid to those atoms.", "Electrons between the atoms, as in an electride, count as an atom's unless the density has a maximum there.", "The values leave out spin–orbit coupling."], "caution": "The crystal's structure or ground state is in some doubt; see the notes after the results.", "values": {"mean_charges_e": {"Ba": 1.18, "Pd": -0.89, "Sn": -0.57}, "mean_basin_volumes_Å3": {"Ba": 27.8, "Pd": 26.5, "Sn": 32.3}}, "structure": {"cell": {"a": 4.68, "b": 6.017, "c": 9.995}, "sites": [["Ba", "4i", 0, 0, 0.3007], ["Pd", "4g", 0, 0.2551, 0], ["Sn", "2b", 0, 0.5, 0.5]], "relaxed_in": "r²SCAN", "starting_structure": "a calculated one from the Alexandria database"}, "ground_state": {"method": "r²SCAN", "program": "our DFT code", "energy_above_hull_meV_per_atom": 56, "magnetic_order": "none"}, "notes_on_the_results": {"notes": ["The remaining notes are on the crystal's structure and ground state.", "The crystal lies 56 meV per atom above another structure of this formula, one built by analogy with a form of Sr₂Pd₂Al, in space group Fdd2."]}, "run_times": {"this_property": ["Our DFT code, r²SCAN single point with Bader charges (5 atoms, 768 k-points): 15 s on 4 vCPUs (AMD EPYC)."]}}